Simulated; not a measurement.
{"material": "amorphous SiO₂/largely crystalline HfO₂ with an oxide layer of 75% Ba and 25% W", "family": "dipole layers between amorphous silica and largely crystalline hafnia", "design": {"dopant": "W", "codopant": "Ba", "share": 75}, "added_cations_1e14_per_cm2": {"Ba": 5.44, "W": 1.81}, "method": "Learned potentials made this structure. NEP89 quenched the two films, and PET-MAD relaxed them, and then, with every mass set to 25 u, melted the middle of the stack at 5000 K, held it at 3200 K for 4.5 ps, cooled it to 1400 K in 9 ps and then to 100 K, and relaxed it. r²SCAN at 500 eV (PAW, Γ point, dipole correction) then relaxed it for up to 12 steps, towards 0.12 eV/Å. Atoms tagged 0 stayed where the potentials put them, and those tagged 2 moved as one body. The undoped stacks' and crystalline oxides' values were calculated beforehand in the DFT code, with the same PAW files. A threshold shift is the vacuum step of a blank, which is the same stack with a layer of HfO₂, less this stack's.", "check_against_measurements": "This method missed its check: for six elements, differences between mean shifts were 0.32 V off, where 0.25 was allowed and predicting no change gives 0.44. That supports a large change's direction, and not its size. The other quantities are unchecked. No measured shift was compared for Ba. No measured shift was compared for W.", "limits": "There is no silicon channel, gate metal or fixed charge, and the layer was put at the interface by hand. The potentials have no explicit long-range electrostatics. PET-MAD's energies favour large dipoles more than r²SCAN's do, so it probably exaggerates differences between layers. The slab's free faces can set its gap. The melt's height is fixed by an assumed volume for each oxide, which the added thickness mostly repeats.", "note": "This is one small glass. Its step scatters from glass to glass by 0.6 to 1.2 V, depending on the layer, so only the mean of many is a prediction. A state's shares are as the DFT code divides it among the atoms, and another division would give other shares.", "zero_of_the_shifts": "The blank only adds HfO₂ to HfO₂, which should shift nothing, yet its vacuum step lies 0.26 ± 0.05 V from that of the stack with no layer, for an unknown cause. So the zero of these shifts is unsure by about that much, and those from the blank were mostly more negative than the measured ones.", "threshold_shift_of_all_cells_V": {"mean": -1.109, "standard_error": 0.077, "cells": 126, "mean_from_the_stack_with_no_layer": -0.844}, "r2SCAN": {"vacuum_step_hafnia_less_silica_eV": -1.617, "slab_gap_eV": 3.225, "highest_filled_state_shares": {"O": 0.94, "Si": 0.03, "Hf": 0.0, "Ba": 0.03, "W": 0.0}, "lowest_empty_state_shares": {"O": 0.39, "Si": 0.0, "Hf": 0.61, "Ba": 0.0, "W": 0.0}, "threshold_shift_V": -0.213, "largest_force_left_eV_per_angstrom": 0.08, "dopants": {"Ba": {"effective_coordination_number": 5.97, "oxygen_bond_angstrom": 2.751, "share_of_its_oxygens_on_Si": 0.75, "share_of_its_oxygens_on_Hf": 0.25}, "W": {"effective_coordination_number": 4.28, "oxygen_bond_angstrom": 1.814, "share_of_its_oxygens_on_Si": 0.33, "share_of_its_oxygens_on_Hf": 0.22}}, "Si_O_Si_bridges": 39, "oxygens_on_one_Si": 18, "O_O_bonds": 0}, "structure_from_the_learned_potentials": {"cell_angstrom": [10.5, 10.5, 30.0], "elements": "O O Si O O Si O O O O Si Si O Si O O Si Si Si O Si O O O Si Si O O O O Si Si O O O O Si O O O O O Si O Si Si O Si O O O O Si O O O O O O O O Si O Si Si Si O O Si O O O O O Hf O O O O O O Hf Hf Hf Hf O Hf Hf O O O O O O O Hf O Hf O O O O O O Hf O Hf Hf O O Hf O Hf O O O O O Hf Hf Hf O O Hf O O O Hf O O O Hf Hf O O Hf O O O O Hf Hf O O Ba W O O Ba O O O O W Ba Ba Ba Ba O O O O O O", "tags": "10011100110111100111001010010100011010000001010000110001011001111111010121122121211112211111222221211221122211222122111111112222111221221211222211111111111111111111", "positions_angstrom": [[0.493, 5.65, 12.825], [4.109, 6.675, 7.477], [1.584, 4.051, 8.0], [9.204, 10.488, 12.36], [6.044, 6.355, 11.305], [1.389, 4.495, 13.465], [2.352, 7.379, 5.723], [8.678, 5.124, 7.617], [3.406, 2.285, 10.236], [8.753, 3.307, 9.676], [1.629, 8.667, 6.444], [2.625, 9.345, 15.811], [3.035, 5.961, 17.108], [1.435, 9.179, 9.528], [4.648, 8.407, 12.131], [1.655, 8.47, 8.07], [7.398, 9.168, 8.533], [2.505, 10.046, 18.774], [7.892, 10.41, 11.451], [2.38, 3.778, 12.227], [3.836, 0.393, 6.302], [2.869, 3.189, 7.532], [9.496, 8.928, 17.1], [0.127, 3.354, 7.836], [2.153, 6.389, 15.807], [7.943, 5.652, 6.253], [7.91, 9.407, 5.433], [0.057, 9.137, 10.241], [6.96, 10.434, 7.613], [6.34, 7.117, 14.02], [5.672, 6.67, 7.896], [6.789, 10.482, 5.992], [5.194, 10.15, 5.752], [1.925, 0.29, 9.433], [2.568, 8.474, 10.527], [5.534, 3.272, 6.658], [9.664, 7.511, 16.27], [0.074, 8.82, 5.956], [6.182, 8.06, 8.592], [6.534, 6.389, 6.565], [7.602, 4.289, 5.38], [2.514, 9.981, 6.05], [3.943, 3.288, 6.302], [2.839, 10.348, 12.461], [9.007, 8.393, 6.159], [3.587, 9.387, 11.419], [3.984, 0.674, 7.907], [2.973, 6.073, 6.471], [8.116, 2.613, 7.283], [3.692, 1.853, 5.548], [0.566, 3.253, 14.032], [1.733, 4.202, 9.63], [9.042, 3.619, 8.131], [3.614, 4.779, 5.648], [7.008, 1.477, 5.348], [4.1, 4.826, 10.598], [8.846, 6.849, 5.606], [2.87, 7.783, 15.279], [4.152, 10.015, 15.79], [8.65, 8.45, 7.757], [5.913, 5.393, 8.864], [3.458, 0.842, 9.43], [6.496, 3.808, 10.947], [7.882, 2.934, 11.019], [2.899, 3.79, 10.679], [5.668, 5.077, 10.425], [7.317, 1.395, 11.044], [4.396, 10.39, 10.362], [7.038, 2.917, 6.117], [7.758, 9.583, 10.041], [1.665, 5.462, 7.222], [4.505, 7.426, 18.997], [0.372, 5.891, 24.646], [4.465, 4.015, 19.183], [0.6, 4.144, 20.483], [8.012, 7.633, 22.637], [5.291, 0.637, 22.832], [6.802, 9.305, 17.591], [8.056, 2.381, 24.592], [9.842, 5.842, 20.982], [0.366, 2.392, 24.651], [5.689, 7.791, 20.531], [0.61, 7.681, 20.706], [8.194, 2.483, 19.276], [8.741, 5.848, 18.97], [0.364, 9.394, 24.652], [6.764, 4.132, 24.219], [3.379, 5.731, 19.036], [9.878, 9.414, 21.024], [4.568, 9.404, 21.07], [4.741, 2.322, 16.896], [3.984, 0.344, 18.927], [8.012, 4.13, 22.634], [8.056, 9.378, 24.598], [5.291, 4.137, 22.829], [1.514, 7.643, 24.223], [0.041, 0.639, 22.835], [0.262, 0.699, 20.445], [2.762, 7.648, 22.636], [1.624, 2.33, 20.796], [6.989, 9.546, 20.372], [8.012, 0.629, 22.639], [5.291, 7.64, 22.831], [9.654, 2.403, 20.929], [3.043, 2.41, 19.376], [0.039, 7.642, 22.836], [4.176, 2.388, 23.118], [6.762, 7.633, 24.222], [6.37, 3.488, 14.617], [2.437, 9.144, 17.466], [1.512, 0.642, 24.226], [8.061, 5.877, 24.592], [9.427, 2.386, 23.121], [4.374, 2.292, 20.963], [5.615, 2.385, 24.646], [2.807, 9.394, 24.597], [6.466, 1.263, 18.746], [1.586, 0.923, 18.727], [5.771, 3.989, 20.708], [8.392, 9.109, 18.869], [5.568, 0.313, 17.098], [7.893, 2.93, 17.21], [9.226, 0.612, 19.078], [5.726, 0.578, 20.537], [2.762, 4.14, 22.633], [2.812, 5.892, 24.587], [2.81, 2.395, 24.595], [9.429, 5.886, 23.12], [9.253, 7.818, 14.767], [6.746, 9.737, 12.46], [4.884, 5.871, 21.021], [9.425, 9.389, 23.124], [6.761, 0.632, 24.224], [1.975, 4.022, 18.953], [5.618, 5.886, 24.643], [4.179, 5.889, 23.115], [7.308, 4.452, 19.555], [0.041, 4.137, 22.835], [1.843, 6.127, 20.294], [8.697, 6.371, 17.026], [1.517, 4.14, 24.221], [4.175, 9.389, 23.122], [5.614, 9.385, 24.65], [2.762, 0.646, 22.64], [9.358, 0.238, 15.228], [6.485, 7.787, 12.417], [6.657, 1.036, 15.681], [2.308, 5.251, 14.655], [5.56, 7.256, 16.462], [1.387, 10.035, 15.125], [8.798, 3.18, 12.266], [7.346, 7.246, 19.439], [0.646, 6.757, 16.281], [6.274, 3.207, 16.359], [0.647, 1.568, 11.942], [5.01, 1.087, 13.46], [0.379, 8.173, 12.589], [8.714, 5.075, 13.901], [1.788, 9.31, 20.041], [6.91, 2.283, 20.9], [9.912, 7.587, 19.162], [9.773, 4.036, 18.993], [5.94, 4.828, 16.952], [8.198, 7.544, 12.104]]}, "structure_after_r2SCAN": {"cell_angstrom": [10.5, 10.5, 30.0], "elements": "O O Si O O Si O O O O Si Si O Si O O Si Si Si O Si O O O Si Si O O O O Si Si O O O O Si O O O O O Si O Si Si O Si O O O O Si O O O O O O O O Si O Si Si Si O O Si O O O O O Hf O O O O O O Hf Hf Hf Hf O Hf Hf O O O O O O O Hf O Hf O O O O O O Hf O Hf Hf O O Hf O Hf O O O O O Hf Hf Hf O O Hf O O O Hf O O O Hf Hf O O Hf O O O O Hf Hf O O Ba W O O Ba O O O O W Ba Ba Ba Ba O O O O O O", "tags": "10011100110111100111001010010100011010000001010000110001011001111111010121122121211112211111222221211221122211222122111111112222111221221211222211111111111111111111", "positions_angstrom": [[0.386, 5.41, 12.717], [4.109, 6.675, 7.477], [1.584, 4.051, 8.0], [9.154, 10.379, 12.388], [6.227, 6.04, 11.435], [1.266, 4.246, 13.362], [2.352, 7.379, 5.723], [8.678, 5.124, 7.617], [3.481, 2.241, 10.229], [8.756, 3.27, 9.669], [1.629, 8.667, 6.444], [2.361, 9.12, 15.533], [2.819, 5.766, 16.938], [1.444, 9.178, 9.52], [4.712, 8.13, 11.844], [1.655, 8.47, 8.07], [7.398, 9.168, 8.533], [2.132, 9.799, 18.484], [7.877, 10.297, 11.442], [2.356, 3.607, 12.183], [3.836, 0.393, 6.302], [2.869, 3.189, 7.532], [9.265, 8.725, 16.879], [0.127, 3.354, 7.836], [1.903, 6.153, 15.663], [7.943, 5.652, 6.253], [7.91, 9.407, 5.433], [0.081, 9.2, 10.264], [6.96, 10.434, 7.613], [6.411, 7.131, 13.988], [5.672, 6.67, 7.896], [6.789, 10.482, 5.992], [5.194, 10.15, 5.752], [1.964, 0.275, 9.452], [2.571, 8.416, 10.46], [5.534, 3.272, 6.658], [9.472, 7.307, 16.074], [0.074, 8.82, 5.956], [6.182, 8.06, 8.592], [6.534, 6.389, 6.565], [7.602, 4.289, 5.38], [2.514, 9.981, 6.05], [3.943, 3.288, 6.302], [3.012, 10.194, 12.436], [9.007, 8.393, 6.159], [3.668, 9.246, 11.332], [3.984, 0.674, 7.907], [2.973, 6.073, 6.471], [8.116, 2.613, 7.283], [3.692, 1.853, 5.548], [0.5, 2.959, 13.896], [1.744, 4.167, 9.626], [9.042, 3.619, 8.131], [3.614, 4.779, 5.648], [7.008, 1.477, 5.348], [4.086, 4.796, 10.625], [8.846, 6.849, 5.606], [2.544, 7.54, 15.026], [3.901, 9.701, 15.598], [8.65, 8.45, 7.757], [5.913, 5.393, 8.864], [3.498, 0.8, 9.427], [6.365, 3.553, 10.751], [7.828, 2.826, 10.942], [2.9, 3.731, 10.662], [5.667, 4.962, 10.399], [7.312, 1.268, 10.982], [4.452, 10.315, 10.305], [7.038, 2.917, 6.117], [7.805, 9.508, 10.027], [1.665, 5.462, 7.222], [4.146, 7.208, 18.759], [-0.068, 5.61, 24.332], [4.11, 3.717, 18.876], [0.204, 3.895, 20.189], [7.572, 7.351, 22.324], [4.852, 0.356, 22.519], [6.542, 9.113, 17.229], [7.617, 2.099, 24.278], [9.419, 5.569, 20.683], [-0.073, 2.11, 24.337], [5.34, 7.543, 20.26], [0.215, 7.416, 20.414], [7.812, 2.215, 18.98], [8.357, 5.578, 18.654], [-0.075, 9.113, 24.339], [6.324, 3.85, 23.905], [3.053, 5.472, 18.865], [9.465, 9.139, 20.711], [4.174, 9.13, 20.77], [4.509, 2.132, 16.479], [3.594, 0.115, 18.65], [7.572, 3.848, 22.32], [7.617, 9.096, 24.284], [4.852, 3.856, 22.515], [1.074, 7.361, 23.91], [-0.398, 0.358, 22.521], [-0.136, 0.43, 20.142], [2.322, 7.367, 22.323], [1.209, 2.072, 20.504], [6.578, 9.29, 20.026], [7.572, 0.348, 22.325], [4.852, 7.359, 22.517], [9.242, 2.132, 20.633], [2.637, 2.154, 19.094], [-0.4, 7.36, 22.523], [3.736, 2.106, 22.804], [6.323, 7.351, 23.908], [6.191, 3.417, 14.316], [2.047, 8.922, 17.166], [1.072, 0.36, 23.913], [7.622, 5.595, 24.278], [8.988, 2.105, 22.807], [3.956, 2.023, 20.673], [5.176, 2.104, 24.332], [2.368, 9.112, 24.283], [6.089, 1.022, 18.422], [1.19, 0.667, 18.442], [5.393, 3.693, 20.409], [8.049, 8.845, 18.559], [5.336, 0.135, 16.674], [7.635, 2.661, 16.925], [8.853, 0.357, 18.782], [5.299, 0.306, 20.187], [2.323, 3.859, 22.319], [2.373, 5.611, 24.274], [2.37, 2.114, 24.281], [8.99, 5.605, 22.806], [9.232, 7.61, 14.542], [6.674, 9.641, 12.38], [4.463, 5.585, 20.703], [8.986, 9.108, 22.81], [6.321, 0.351, 23.91], [1.618, 3.8, 18.703], [5.179, 5.604, 24.329], [3.74, 5.607, 22.801], [6.943, 4.177, 19.291], [-0.398, 3.855, 22.521], [1.448, 5.862, 20.052], [8.416, 6.18, 16.729], [1.077, 3.858, 23.908], [3.735, 9.108, 22.808], [5.174, 9.104, 24.336], [2.323, 0.365, 22.326], [9.179, 0.154, 15.07], [6.525, 7.679, 12.339], [6.44, 0.881, 15.299], [2.136, 4.981, 14.578], [5.206, 7.052, 16.26], [1.175, 9.84, 14.781], [8.634, 3.089, 12.251], [6.967, 6.988, 19.109], [0.411, 6.477, 16.201], [6.046, 3.033, 16.039], [0.678, 1.296, 11.904], [5.075, 1.323, 12.892], [0.387, 7.982, 12.531], [8.578, 5.001, 13.797], [1.387, 9.055, 19.74], [6.497, 1.988, 20.594], [9.545, 7.289, 18.872], [9.413, 3.778, 18.692], [5.757, 4.619, 16.732], [8.227, 7.536, 11.962]]}, "run_times": ["melt and quench of 2 cells with the learned potential PET-MAD, 64 runs (164 atoms): 1,806 to 5,911 s each on 4 vCPUs (AMD EPYC, Intel Xeon).", "r²SCAN relaxation, 127 runs (164 atoms): 127 to 850 s each on 16 vCPUs (AMD EPYC, Intel Xeon).", "HSE06 single point, 4 runs (164 atoms): 457 to 719 s each on 16 vCPUs (AMD EPYC)."]}